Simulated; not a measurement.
{"material": "amorphous Ge₄₂Se₅₈", "nominal_atomic_percent": {"Ge": 42.0, "Se": 58.0}, "how_its_cells_were_made": "A learned potential (a NEP) cooled 6 melts of about 100 atoms (starting temperature 1200 K) at 0.7 K/ps, under 0.3 GPa, and another, PET-MAD, annealed them. VASP, in r²SCAN+rVV10 without spin, then relaxed each glass's atoms and volume at 0 K. The melts were cooled under a load, which was chosen to bring six trial glasses near their measured densities. So fast a quench leaves more disorder than a real glass has, and the composition may really crystallise or unmix.", "cell": "Number 3 of 6. One cell's values scatter about the glass's.", "atoms_in_the_cell": {"Ge": 42, "Se": 58}, "structure": {"method": "A learned potential's quench, last relaxed in r²SCAN+rVV10 by our DFT code.", "cubic_cell_side_angstrom": 14.035, "positions_angstrom": {"Ge": [[6.0, 13.2, 3.09], [12.02, 12.69, 10.68], [13.17, 2.91, 6.3], [5.52, 11.76, 12.04], [8.23, 9.5, 10.47], [0.28, 0.03, 1.3], [5.05, 8.45, 12.81], [4.76, 11.3, 6.42], [1.64, 9.69, 6.8], [9.13, 5.96, 10.39], [11.69, 5.0, 3.28], [4.21, 13.88, 9.09], [5.44, 4.51, 5.76], [9.79, 12.84, 0.77], [2.96, 1.93, 12.62], [5.88, 1.79, 1.69], [8.42, 13.14, 10.22], [7.85, 2.94, 12.53], [10.87, 0.71, 7.82], [3.9, 4.27, 13.29], [10.91, 1.28, 4.14], [2.95, 4.89, 3.01], [6.61, 13.72, 8.62], [0.15, 0.4, 8.38], [2.08, 6.64, 11.38], [6.82, 3.3, 8.92], [1.44, 7.26, 0.44], [9.86, 9.09, 3.11], [8.12, 7.65, 5.44], [13.66, 8.67, 9.54], [11.25, 8.07, 12.29], [12.26, 9.26, 5.88], [6.97, 5.66, 2.84], [3.78, 2.45, 2.95], [0.75, 7.86, 3.65], [3.38, 12.9, 1.47], [11.05, 1.95, 0.54], [13.54, 1.87, 12.11], [9.02, 12.28, 3.9], [1.19, 10.91, 3.0], [9.93, 5.36, 0.03], [2.29, 1.61, 6.53]], "Se": [[0.92, 6.65, 9.31], [5.32, 4.95, 8.07], [5.97, 2.49, 10.94], [9.1, 9.1, 12.63], [7.74, 4.88, 5.15], [9.36, 10.39, 5.25], [1.24, 3.9, 6.38], [13.07, 0.75, 5.34], [0.59, 5.58, 2.86], [4.65, 2.3, 5.24], [11.19, 12.91, 3.07], [2.29, 0.61, 3.19], [2.59, 8.76, 12.38], [3.13, 12.79, 7.27], [1.02, 2.19, 0.13], [11.69, 8.6, 8.27], [0.82, 11.4, 5.46], [9.11, 4.01, 9.09], [7.35, 1.6, 7.36], [7.42, 8.11, 3.06], [13.2, 9.29, 2.69], [6.18, 3.83, 0.21], [8.07, 7.6, 9.06], [7.77, 0.02, 4.69], [12.2, 0.18, 13.47], [5.01, 11.16, 4.12], [11.35, 4.25, 5.65], [3.16, 1.95, 8.89], [5.84, 9.86, 10.56], [0.42, 7.68, 6.06], [3.74, 6.11, 0.97], [5.0, 10.69, 0.01], [12.31, 12.69, 8.15], [4.08, 6.17, 4.74], [3.95, 9.09, 6.91], [2.76, 8.9, 3.11], [9.21, 4.57, 2.14], [11.32, 7.24, 0.5], [1.51, 12.47, 13.97], [6.86, 11.68, 7.42], [11.43, 6.22, 10.83], [0.33, 13.87, 10.82], [7.55, 12.94, 12.42], [12.61, 2.44, 8.63], [7.78, 11.66, 1.93], [3.58, 12.82, 11.16], [4.17, 5.54, 11.22], [13.15, 9.38, 11.82], [10.61, 7.34, 4.76], [8.93, 1.12, 1.12], [1.12, 10.42, 9.03], [12.37, 2.51, 2.45], [11.22, 3.7, 12.96], [0.7, 5.48, 12.86], [8.0, 5.67, 12.51], [4.58, 0.58, 14.02], [10.2, 0.67, 10.4], [9.54, 11.16, 9.4]]}}, "density": {"method": "The volume that VASP's r²SCAN+rVV10 gave after the learned potential's quench.", "known_error": "It was about 4% under the measured density in 32 chalcogenide glasses and films.", "g_per_cm3": 4.58}, "thermal_conductivity": {"method": "Calculated by the harmonic theory of Allen and Feldman, in r²SCAN+rVV10 without spin, by our plane-wave PAW DFT code. That relaxed the cell's atoms again at its volume, to 0.003 eV/Å, and found its force constants by perturbation theory, at 300 eV and Γ. They were interpolated to 4×4×4 wavevectors, with the long-ranged forces of the Born charges. A mode's diffusivity sums its couplings to the others by the heat flux, and we gave that sum's delta function a Gaussian's standard deviation of 0.41 meV, which is four spacings of the lower half of the modes. The modes have Bose–Einstein statistics, and the structure is frozen at every temperature. Anharmonicity, the long free paths of sound waves, any electrons' heat and a film's interfaces are left out.", "known_error": "It usually reads low, and it failed its check on changes. For about 35 chalcogenide glasses and films at room temperature, it gave a median of about 0.75 of the measured value, and 0.6 to 1.15 for eight in ten. Most bulk selenides read about 0.7, as did Ge₂Sb₂Te₅, the best-measured film, while one laboratory's films and two Te-rich glasses mostly read high. It followed the changes among bulk Ge–Ga–Se glasses, but among like tellurides it did worse than assuming none. Other temperatures are unchecked, and many such glasses soften or crystallise below 600 K.", "at_300_k_w_per_m_k": 0.181, "along_x_y_and_z_at_300_k_w_per_m_k": [0.175, 0.178, 0.189], "by_temperature_w_per_m_k": {"100 K": 0.16, "150 K": 0.172, "200 K": 0.177, "250 K": 0.179, "300 K": 0.181, "400 K": 0.182, "500 K": 0.183, "600 K": 0.183}}, "dielectric_response": {"method": "Perturbation theory in r²SCAN+rVV10 by our DFT code, on one shifted k-point, with the ions' part from the harmonic modes at Γ. One soft mode can dominate that part in a cell.", "known_error": "These weren't checked against measurements, and defect levels in a quenched cell's gap can inflate them. In 99 chalcogenide cells the electronic constant was a median 6% above that of a method in VASP, and the static one 9%.", "electronic_dielectric_constant": 9.13, "static_dielectric_constant": 16.2, "mean_born_charges_e": {"Ge": 2.35, "Se": -1.7}}, "run_times": ["r²SCAN+rVV10 relaxation, perturbation theory with a field and Allen–Feldman sums in our DFT code (100 atoms): 1,198 s on 16 vCPUs (AMD EPYC)."]}